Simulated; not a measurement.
{"formula": "ScZrPd", "space_group": "P4mm", "property": "relaxed structure and formation energy", "method": {"name": "r²SCAN", "program": "dft", "known_error": "On alloys and other crystals with few anions or none in our tests, it missed measured formation enthalpies by 0.05 eV per atom and volumes by 1.5% on average. Its competing phases and elements may have used any of our builds. Put on one zero, their energies agreed within 0.13 meV per atom in nine of ten, but about one magnetic run in fifty ended in another state."}, "notes": ["A learned potential took the relaxation's first steps, and DFT finished it. No distortion of lower symmetry was looked for, except any that an order of spins or orbitals brings, so the crystal may be unstable against one.", "The hull is built from a list of measured and predicted phases of these elements, in the same method. Most of those were relaxed by a learned potential and then loosely by DFT, which in a few left the potential's cell as it was.", "In our tests the cohesive energies of 22 transition metals missed by 0.4 eV per atom on average, and a compound carries its elements' errors in proportion.", "The states at the Fermi level are averaged over about 0.1 eV.", "A label such as Sc1 counts that element's sites, in the structure's order.", "The formation energy is relative to hcp Sc (ferromagnetic in r²SCAN, unlike the real metal; the moments lower that metal by about 40 meV per Sc atom), ω-Zr (lower in r²SCAN than its usual form) and fcc Pd (ferromagnetic in r²SCAN, unlike the real metal; the moments lower that metal by about 10 meV per Pd atom).", "Our list of phases has no other structure of this formula, so none was compared."], "caution": "Some of these results are doubtful; see the notes after them.", "values": {"formation_energy_eV_per_atom": -0.554, "energy_above_hull_meV_per_atom": 52, "cohesive_energy_eV_per_atom": 5.16, "band_gap_eV": 0.0, "states_at_fermi_level_per_eV_per_atom": 0.73, "unenhanced_sommerfeld_coefficient_mJ_per_K2_per_mol_of_atoms": 1.73, "density_g_per_cm3": 6.73, "volume_Å3_per_atom": 19.94, "magnetic_order": "ferromagnetic", "kind_of_order_is_decided_in_this_method": false, "net_moment_μB_per_formula_unit": 0.4, "dimensions_of_bonding": 3, "is_polar": true, "nearest_neighbours_Å": {"Sc–Pd": 2.84, "Zr–Pd": 2.92, "Zr–Zr": 3.14}, "neighbours": {"Sc1": "4 Pd at 2.85 Å, 5 Sc (4 at 3.27 and 1 at 3.31 Å) and 4 Zr at 3.28 Å", "Sc2": "8 Pd at 2.84 Å, 5 Sc (4 at 3.27 and 1 at 3.31 Å) and 1 Zr at 3.43 Å", "Zr1": "4 Pd at 2.92 Å, 8 Zr (4 at 3.14 and 4 at 3.27 Å) and 1 Sc at 3.43 Å", "Zr2": "8 Zr (4 at 3.14 and 4 at 3.27 Å) and 4 Sc at 3.28 Å [cuboctahedron]", "Pd1": "8 Sc (4 at 2.84 and 4 at 2.85 Å) and 5 Pd (4 at 3.27 and 1 at 3.30 Å)", "Pd2": "4 Sc at 2.84 Å, 4 Zr at 2.92 Å and 5 Pd (4 at 3.27 and 1 at 3.30 Å)"}, "lowest_mixture_of_other_formulas": [{"formula": "ScPd", "space_group": "Pm-3m", "share_of_atoms": 0.667, "formation_energy_eV_per_atom": -0.908, "structure_is_from": "the Materials Project"}, {"formula": "Zr", "share_of_atoms": 0.333}], "energy_above_that_mixture_meV_per_atom": 52}, "structure": {"cell": {"a": 3.27, "c": 11.189}, "sites": [["Sc", "1a", 0, 0, 0], ["Sc", "1a", 0, 0, 0.2959], ["Zr", "1a", 0, 0, 0.6026], ["Zr", "1b", 0.5, 0.5, 0.7923], ["Pd", "1b", 0.5, 0.5, 0.1488], ["Pd", "1b", 0.5, 0.5, 0.4437]], "relaxed_in": "r²SCAN", "before_relaxation": {"source": "a calculated one from the Alexandria database", "space_group": "P4mm", "cell": {"a": 3.284, "c": 11.116}, "sites": [["Sc", "1a", 0, 0, 0], ["Sc", "1a", 0, 0, 0.3011], ["Zr", "1a", 0, 0, 0.6111], ["Zr", "1b", 0.5, 0.5, 0.8], ["Pd", "1b", 0.5, 0.5, 0.1533], ["Pd", "1b", 0.5, 0.5, 0.4497]]}}, "notes_on_the_results": {"notes": ["The magnetic order is undecided, since the lowest states are too close to rank with confidence. DFT often gives a metal weak moments that the real one lacks, so this one's may not be real."]}, "run_times": {"relaxation_and_ground_state": ["The learned potential PET-MAD, first guess at the structure, which DFT may not use (6 atoms): 10 s on 4 vCPUs (Intel Xeon).", "r²SCAN single point, 9 runs: from 9 s (6 atoms, 256 k-points, light settings) to 80 s (12 atoms, 128 k-points, spin-polarised, light settings) on 4 vCPUs (AMD EPYC), summing to 4.8 min.", "r²SCAN single point, 4 runs (spin-polarised): from 26 s (12 atoms, 484 k-points) to 52 s (24 atoms, 64 k-points, light settings) on 16 vCPUs, summing to 2.5 min.", "r²SCAN relaxation (6 atoms, 324 k-points, spin-polarised, 6 steps): 15 s on 16 vCPUs (AMD EPYC).", "r²SCAN single point with band energies (6 atoms, 968 k-points, bands at 164 k-points, spin-polarised): 18 s on 16 vCPUs (AMD EPYC).", "Together these used 68 vCPU-minutes."]}}